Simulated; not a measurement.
{"series": "Guests put into the same voids of amorphous Ir₄₅Ta₅₅, in which only the guest changes", "guest": "Na", "host": "amorphous Ir₄₅Ta₅₅", "what": "One extra Na atom, put in turn into each cell's roomiest void and the roomiest that lies 4.5 Å or more from that, and the lowest way that was found out of the place in which it comes to rest. That can be the site of a host atom, which it has pushed away. These are single hops, often uphill or with neighbours moving too, and not a path across the film.", "method": "Plane-wave PAW DFT in our DFT code, in neutral cells at the host's own lattice, with a Gaussian smearing of 0.1 eV and no vibrational terms. r²SCAN relaxed the atoms to about 0.025 eV/Å, and ran climbing-image elastic bands to 0.06, at the one k-point (¼, ¼, ¼) and without the program's default test that a top has only one unstable direction. Its energies are single points with a search for lower electronic states, on a shifted 2×2×2 mesh, with a smooth cutoff centred on 570 eV, and are extrapolated to no smearing. PBEsol and RPBE have the same structures, scaled to the host's volume in that functional, with no relaxation or search of their own, so a very low barrier can come out negative. They start from r²SCAN's state, or for a foreign guest from V to Ni afresh, with a moment on it.", "search": "The learned potential PET-MAD-S 1.6 let the guest fall, up to six times, to any lower state that it found within 2 Å or behind a barrier under 0.3 eV. It then pulled it in up to 16 directions until it rested in a well 2 Å or more away, and relaxed up to six of those paths. r²SCAN ran up to four of the lowest. From r²SCAN's start, another learned potential then made bands to up to 32 points around the guest, and r²SCAN ran up to three of the lowest. Where r²SCAN met a lower start, both searches proposed again from there, for up to six rounds in all. r²SCAN's lowest band from the last start that moves the guest 1.8 Å or more is given, with any that ends in a well preferred.", "definitions": "The solution energy is the cell's with the guest, less the host's and that of an atom of the guest's element. Where the host relaxed to a lower state once the guest was taken out, that state is the reference (host_settled_by_eV). The barrier is the path's top over its start, and the top over the element is the sum of those two. Any settling of the glass along the path counts in its top and end. An element's reference is its crystal, relaxed in each functional: body-centred cubic Na. A rate is (kT/h) exp(−barrier/kT), with that prefactor assumed, for a guest that is already at the start. It ignores the hop back, and so is no rate of diffusion. Neighbours lie within 0.45 Å of the sum of the two covalent radii. Charges and volumes are Bader's, and are null where the program warned of unstable basins at or beside the guest, and for Be, whose charges proved erratic. Moments are Hirshfeld's, and in a host that is otherwise no magnet a small one on the cell alone may be an artefact. atoms_near lists those within 3.6 Å of the guest, by their x, y and z from it in Å. band is at the one k-point, and gives each image's distance of the guest from its start in Å, and its energy in eV. Of the other bands, an unfinished one was usually stopped as too high, so its top is no saddle, and one to no well ends under 0.05 eV below its top. band's_warnings are the program's own codes. estimated_change_at_a_relaxed_volume_eV comes from the pressures and the bulk modulus, and isn't included in any value.", "lab_check": "This missed its check. In 16 scored cases in glasses of metals alone, the main method's mean barrier was on average 48% from the measured activation energy of diffusion (Hahn et al., 1987; Dörner and Mehrer, 1991; Sharma et al., 1994; Faupel et al., 2003; Rigoni et al., 2024), and too low in all, where our mark was 20%. So these single hops' barriers and rates shouldn't be taken for those of long-range diffusion. Changes between guests in one glass were off by a mean of 0.18 eV, or 65% of their measured size, and 8 of the 8 over 0.3 eV had the right sign. Ag's mean barrier in CuZr was 32% over a doubtful measurement that we had set aside beforehand. No solution energy was checked.", "known_errors": "Sites differ, so in nitrides and carbides a case's mean solution energy has a standard error of about 0.24 eV (34% of its typical size), and its mean barrier one of 0.23 eV (18%). In other hosts those are 0.16 eV (26%) and 0.18 eV (16%). A missed path leaves a barrier too high, and a missed site leaves a solution energy too high and usually its barrier too low. A settling of the glass that no run exposed counts as binding, and leaves a solution energy too low. The later rounds of the search lowered the first round's top by over 0.1 eV in 161 of 791 voids. In 5% of hops the motion across the top is chiefly the host's, so the barrier of the guest's own step may differ. In 15 cases, a search twice as hard from another seed moved 90 solution energies by a mean of 0.24 eV (31% of their mean size): 22 down and 14 up by over 0.1 eV, and at worst by 2.0. It moved 88 barriers by a mean of 0.29 eV (22% of their mean size): 22 down and 24 up by over 0.1 eV, and at worst by 2.5. It moved those 15 cases' mean barriers by a mean of 0.16 eV (12% of their mean size). Going from the one k-point to the mesh moved 1309 barriers of voids and vacancies by a mean of 0.05 eV (5% of their mean size), and a 3×3×3 mesh then moved 16 voids' barriers by a mean of 0.02 eV (1% of their mean size). VASP's r²SCAN, on the same structures, differed from 23 barriers by a mean of 0.005 eV (0.5% of their mean size). The test of a top's order left 13 voids' barriers unchanged, 12 of them in metallic glasses. Three more, in trial cells of nitrides, gave no comparison, as the repeat found a lower start. No larger cell was tried.", "the_host": {"cells": "3 periodic cells with no surface, chosen from four or five for a low energy and no strong Bragg peak, though so small a cell can be partly ordered or demixed. Learned potentials quenched them from the melt (NEP89, under 1 GPa, at about 40 and 100 K/ps; PET-MAD-S 1.6 at about 70 K/ps). The learned PET-MAD-S 1.6 annealed each briefly and kept whichever of 630 or more local disturbances, swaps of unlike atoms among them, lowered it, and r²SCAN relaxed it to about zero stress. Such a glass can still settle further, and a deposited film can be more porous, less pure or crystalline.", "atoms_in_a_cell": {"Ir": 45, "Ta": 55}, "in_r²SCAN_without_spin": {"density_g_cm3": 18.39, "one_cell's_rough_bulk_modulus_GPa": 260, "states_at_the_Fermi_level_per_eV_and_atom": 0.63, "mean_Bader_charges_e": {"Ir": -1.43, "Ta": 1.17}}}, "over_the_voids": {"solution_energy_eV": {"count": 6, "mean": {"r²SCAN": 2.61, "PBEsol": 2.6, "RPBE": 2.68}, "r²SCAN's_range": [2.06], "r²SCAN's_standard_error": 0.21, "methods'_agreement_beyond_0.05_eV": {"on_each_member's_sign": {"agree": 6, "disagree": 0}, "on_each_pair's_order": {"agree": 14, "disagree": 1}}}, "barrier_eV": {"count": 6, "mean": {"r²SCAN": 1.55, "PBEsol": 1.49, "RPBE": 1.43}, "r²SCAN's_range": [0.62, 2.55], "r²SCAN's_standard_error": 0.31, "methods'_agreement_beyond_0.05_eV": {"on_each_member's_sign": {"agree": 6, "disagree": 0}, "on_each_pair's_order": {"agree": 13, "disagree": 0, "too_close_to_tell": 2}}}, "top_over_the_element_eV": {"count": 6, "mean": {"r²SCAN": 4.16, "PBEsol": 4.09, "RPBE": 4.11}, "r²SCAN's_range": [2.98, 4.95], "r²SCAN's_standard_error": 0.37, "methods'_agreement_beyond_0.05_eV": {"on_each_member's_sign": {"agree": 6, "disagree": 0}, "on_each_pair's_order": {"agree": 11, "disagree": 1, "too_close_to_tell": 3}}}}, "voids": [{"cell": 1, "took_the_site_of_a_host_atom": "Ir", "barrier_eV": {"PBEsol": 1.13, "RPBE": 1.31}, "end_over_start_eV": {"PBEsol": -0.73, "RPBE": -0.59}, "log10_of_the_hop's_rate_per_s": {"100 °C": {"r²SCAN": -6.1, "PBEsol": -2.4, "RPBE": -4.8, "spread": 3.7}, "400 °C": {"r²SCAN": 2.6, "PBEsol": 4.7, "RPBE": 3.3, "spread": 2.1}}, "in_r²SCAN": {"start's_distance_from_the_void_Å": 1.3, "at_the_start": {"neighbours": {"Ir": {"count": 3, "shortest_Å": 2.62, "mean_Å": 3.08}, "Ta": {"count": 10, "shortest_Å": 2.61, "mean_Å": 3.04}}, "charge_e": 0.72, "volume_Å³": 6.9, "moment_μB": 0.0, "atoms_near": "Ta 0.09 -0.03 2.61; Ir -0.57 1.81 -1.80; Ta -0.60 -1.78 -2.07; Ta 2.72 0.67 0.79; Ta 1.83 0.22 -2.36; Ta -2.12 -2.15 0.39; Ta 0.63 -3.02 0.27; Ta -1.17 2.82 0.66; Ta -2.63 0.02 -1.80; Ir 2.59 -1.67 -0.84; Ta 1.56 2.87 -0.50; Ta -3.14 0.60 0.98; Ir 2.18 -1.73 2.00"}, "host_atoms_displaced_over_1_Å_at_the_start": {"Ir": 1}, "rise_in_the_cell's_pressure_on_insertion_GPa": 2.77, "estimated_change_at_a_relaxed_volume_eV": {"solution_energy": -0.16, "barrier": 0.07}, "at_the_top": {"neighbours": {"Ir": {"count": 3, "shortest_Å": 2.57, "mean_Å": 2.69}, "Ta": {"count": 7, "shortest_Å": 2.6, "mean_Å": 2.95}}, "charge_e": 0.69, "volume_Å³": 6.7, "moment_μB": 0.0, "atoms_near": "Ir 1.58 -1.81 -0.93; Ir -1.67 1.53 -1.26; Ta -1.41 0.29 2.16; Ta 0.65 0.23 -2.67; Ta 1.93 0.84 1.86; Ir 0.97 -1.72 2.15; Ta -0.55 -2.86 0.30; Ta 0.54 2.89 -0.26; Ta -1.74 -1.57 -1.96; Ta 3.36 0.23 -1.14"}, "moving_most_across_the_top": "Ta, 2.8 Å from the guest", "at_the_end": {"neighbours": {"Ir": {"count": 5, "shortest_Å": 2.77, "mean_Å": 2.93}, "Ta": {"count": 9, "shortest_Å": 2.71, "mean_Å": 3.18}}, "charge_e": 0.74, "volume_Å³": 6.9, "moment_μB": 0.0}, "jump_Å": 2.42, "neighbours_left_behind": 5, "other_atoms_that_moved_over_1_Å": ["Ta 2.3", "Ir 1.8"], "band": [[0.0, 0.0], [0.3, 0.13], [0.7, 0.88], [1.3, 1.29], [1.7, 0.62], [2.2, -0.09], [2.4, -0.73]], "other_bands'_tops_eV": ["1.29", "1.95 (unfinished)", "2.59 (unfinished)"], "moved_with_spin": false, "rise_in_the_cell's_pressure_from_start_to_top_GPa": -0.68}}, {"cell": 1, "solution_energy_eV": {"r²SCAN": 3.01, "PBEsol": 3.03, "RPBE": 3.16}, "barrier_eV": {"r²SCAN": 1.66, "PBEsol": 1.69, "RPBE": 1.46}, "top_over_the_element_eV": {"r²SCAN": 4.67, "PBEsol": 4.72, "RPBE": 4.61}, "end_over_start_eV": {"r²SCAN": 1.34, "PBEsol": 1.5, "RPBE": 1.19}, "log10_of_the_hop's_rate_per_s": {"100 °C": {"r²SCAN": -9.6, "PBEsol": -9.9, "RPBE": -6.8, "spread": 3.1}, "400 °C": {"r²SCAN": 0.7, "PBEsol": 0.5, "RPBE": 2.2, "spread": 1.7}}, "in_r²SCAN": {"start's_distance_from_the_void_Å": 0.9, "at_the_start": {"neighbours": {"Ir": {"count": 5, "shortest_Å": 2.73, "mean_Å": 2.85}, "Ta": {"count": 7, "shortest_Å": 2.51, "mean_Å": 2.84}}, "charge_e": 0.7, "volume_Å³": 6.2, "moment_μB": 0.0, "atoms_near": "Ta 1.62 0.70 -1.78; Ta -2.29 -0.58 1.06; Ta 0.52 0.35 2.59; Ir 0.43 -1.84 -1.97; Ir 1.26 2.35 0.60; Ta 0.21 -2.63 0.81; Ta -1.54 0.15 -2.33; Ir -0.67 2.46 -1.22; Ir -1.26 2.03 1.63; Ir -1.97 -2.19 -0.93; Ta 2.99 0.57 0.79; Ta 2.78 -1.88 -0.79"}, "host_atoms_displaced_over_1_Å_at_the_start": {}, "rise_in_the_cell's_pressure_on_insertion_GPa": 1.95, "estimated_change_at_a_relaxed_volume_eV": {"solution_energy": -0.08, "barrier": -0.15}, "at_the_top": {"neighbours": {"Ir": {"count": 5, "shortest_Å": 2.59, "mean_Å": 3.01}, "Ta": {"count": 8, "shortest_Å": 2.6, "mean_Å": 3.15}}, "charge_e": 0.72, "volume_Å³": 7.1, "moment_μB": 0.0, "atoms_near": "Ir 1.34 2.00 -0.95; Ta -1.13 -1.53 1.77; Ta -0.84 -1.35 -2.21; Ir -0.18 1.26 2.43; Ta 2.56 -0.38 -1.12; Ir 2.33 1.38 1.28; Ta -2.51 1.62 0.62; Ir -0.92 -3.19 -0.20; Ir 1.47 -2.73 -1.33; Ta 1.52 -0.68 2.95; Ta -1.49 1.30 -2.76; Ta -3.17 -1.30 -0.44"}, "moving_most_across_the_top": "the guest", "at_the_end": {"neighbours": {"Ir": {"count": 5, "shortest_Å": 2.59, "mean_Å": 2.91}, "Ta": {"count": 8, "shortest_Å": 2.76, "mean_Å": 3.19}}, "charge_e": 0.72, "volume_Å³": 7.1, "moment_μB": 0.0}, "jump_Å": 2.6, "neighbours_left_behind": 6, "other_atoms_that_moved_over_1_Å": ["Ir 1.8"], "band": [[0.0, 0.0], [0.4, 0.24], [0.6, 0.5], [0.9, 0.9], [1.2, 1.41], [1.5, 1.56], [1.8, 1.49], [2.1, 1.35], [2.4, 1.26], [2.6, 1.2]], "other_bands'_tops_eV": ["1.61", "1.74", "1.74 (unfinished)", "2.36 (unfinished)", "2.42 (unfinished)"], "moved_with_spin": false, "rise_in_the_cell's_pressure_from_start_to_top_GPa": 1.42}}, {"cell": 2, "solution_energy_eV": {"r²SCAN": 2.06, "PBEsol": 2.1, "RPBE": 2.19}, "barrier_eV": {"r²SCAN": 2.55, "PBEsol": 2.44, "RPBE": 2.41}, "top_over_the_element_eV": {"r²SCAN": 4.61, "PBEsol": 4.54, "RPBE": 4.6}, "end_over_start_eV": {"r²SCAN": 0.56, "PBEsol": 0.48, "RPBE": 0.46}, "log10_of_the_hop's_rate_per_s": {"100 °C": {"r²SCAN": -21.6, "PBEsol": -20.1, "RPBE": -19.7, "spread": 1.9}, "400 °C": {"r²SCAN": -6.0, "PBEsol": -5.1, "RPBE": -4.9, "spread": 1.1}}, "in_r²SCAN": {"start's_distance_from_the_void_Å": 0.3, "at_the_start": {"neighbours": {"Ir": {"count": 5, "shortest_Å": 2.55, "mean_Å": 2.66}, "Ta": {"count": 6, "shortest_Å": 2.63, "mean_Å": 2.89}}, "charge_e": 0.71, "volume_Å³": 6.2, "moment_μB": 0.0, "atoms_near": "Ir 1.43 2.11 0.06; Ir 2.47 -0.46 0.68; Ta -0.49 -0.56 -2.52; Ir -0.37 -1.25 2.31; Ir -1.70 -2.10 -0.09; Ta -2.26 0.39 1.46; Ir -2.58 0.39 -1.04; Ta 0.92 -2.69 0.58; Ta -0.91 2.61 -1.01; Ta 2.31 0.43 -1.93; Ta 0.89 1.03 2.75"}, "host_atoms_displaced_over_1_Å_at_the_start": {}, "rise_in_the_cell's_pressure_on_insertion_GPa": 2.01, "estimated_change_at_a_relaxed_volume_eV": {"solution_energy": -0.07, "barrier": -0.05}, "at_the_top": {"neighbours": {"Ir": {"count": 5, "shortest_Å": 2.63, "mean_Å": 2.74}, "Ta": {"count": 8, "shortest_Å": 2.55, "mean_Å": 3.14}}, "charge_e": 0.71, "volume_Å³": 6.4, "moment_μB": 0.0, "atoms_near": "Ta -1.79 1.66 0.74; Ta 1.14 -2.27 -0.58; Ir 1.47 2.16 -0.33; Ir -1.65 -1.98 -0.83; Ir -0.24 -2.15 1.63; Ir 2.77 -0.21 0.13; Ir -2.48 0.53 -1.37; Ta 1.28 1.16 2.32; Ta -0.38 -0.48 -2.90; Ta -0.63 2.70 -1.64; Ta 2.28 0.50 -2.37"}, "moving_most_across_the_top": "Ir, 2.7 Å from the guest", "at_the_end": {"neighbours": {"Ir": {"count": 6, "shortest_Å": 2.7, "mean_Å": 3.0}, "Ta": {"count": 8, "shortest_Å": 2.76, "mean_Å": 3.05}}, "charge_e": 0.74, "volume_Å³": 6.7, "moment_μB": 0.0}, "jump_Å": 2.73, "neighbours_left_behind": 5, "other_atoms_that_moved_over_1_Å": ["Ir 3.0", "Ta 1.4", "Ir 1.2"], "band": [[0.0, 0.0], [0.1], [0.3, 1.71], [0.5, 2.51], [1.2, 2.26], [1.7, 2.19], [2.1, 2.27], [2.7, 1.29], [2.9, 0.74], [2.7, 0.73], [2.7, 0.44]], "other_bands'_tops_eV": ["2.98 (unfinished)", "3.24 (unfinished)", "3.30 (unfinished)", "3.36 (unfinished)", "3.40 (unfinished)"], "moved_with_spin": false, "rise_in_the_cell's_pressure_from_start_to_top_GPa": 0.54}}, {"cell": 2, "took_the_site_of_a_host_atom": "Ir", "solution_energy_eV": {"r²SCAN": 2.75, "PBEsol": 2.67, "RPBE": 2.73}, "barrier_eV": {"r²SCAN": 2.2, "PBEsol": 2.48, "RPBE": 2.2}, "top_over_the_element_eV": {"r²SCAN": 4.95, "PBEsol": 5.15, "RPBE": 4.93}, "end_over_start_eV": {"r²SCAN": 2.05, "PBEsol": 2.32, "RPBE": 2.07}, "log10_of_the_hop's_rate_per_s": {"100 °C": {"r²SCAN": -16.9, "PBEsol": -20.6, "RPBE": -16.8, "spread": 3.8}, "400 °C": {"r²SCAN": -3.4, "PBEsol": -5.4, "RPBE": -3.3, "spread": 2.1}}, "in_r²SCAN": {"start's_distance_from_the_void_Å": 2.1, "at_the_start": {"neighbours": {"Ir": {"count": 3, "shortest_Å": 2.6, "mean_Å": 2.91}, "Ta": {"count": 9, "shortest_Å": 2.74, "mean_Å": 2.98}}, "charge_e": 0.71, "volume_Å³": 6.7, "moment_μB": 0.0}, "host_atoms_displaced_over_1_Å_at_the_start": {"Ir": 1}, "rise_in_the_cell's_pressure_on_insertion_GPa": 2.39, "estimated_change_at_a_relaxed_volume_eV": {"solution_energy": -0.1, "barrier": -0.17}, "at_the_top": {"neighbours": {"Ir": {"count": 4, "shortest_Å": 2.71, "mean_Å": 3.03}, "Ta": {"count": 7, "shortest_Å": 2.68, "mean_Å": 2.99}}, "charge_e": 0.72, "volume_Å³": 7.3, "moment_μB": 0.0, "atoms_near": "Ta -2.15 1.26 -0.98; Ta 2.20 -1.50 -0.40; Ir 2.31 0.47 1.33; Ta -0.05 2.53 1.14; Ir 0.09 -2.39 -1.51; Ta -1.38 -2.39 0.70; Ta -2.48 1.00 1.60; Ir -2.26 -1.36 -1.85; Ta 2.25 2.24 -1.00; Ir -0.25 2.97 -1.54; Ta -0.40 -0.31 -3.44"}, "moving_most_across_the_top": "the guest", "at_the_end": {"neighbours": {"Ir": {"count": 6, "shortest_Å": 2.78, "mean_Å": 3.01}, "Ta": {"count": 7, "shortest_Å": 2.66, "mean_Å": 3.0}}, "charge_e": 0.72, "volume_Å³": 7.0, "moment_μB": 0.0}, "jump_Å": 2.55, "neighbours_left_behind": 6, "other_atoms_that_moved_over_1_Å": ["Ta 2.5", "Ir 1.4", "Ir 1.2"], "band": [[0.0, 0.0], [0.3, 0.24], [0.4, 1.13], [0.5, 1.13], [0.5, 1.36], [1.7, 2.02], [2.5, 1.88]], "other_bands'_tops_eV": ["3.10 (unfinished)", "3.13 (unfinished)"], "moved_with_spin": false, "rise_in_the_cell's_pressure_from_start_to_top_GPa": 1.47}}, {"cell": 3, "took_the_site_of_a_host_atom": "Ta", "solution_energy_eV": {"r²SCAN": 2.36, "PBEsol": 2.39, "RPBE": 2.42}, "barrier_eV": {"r²SCAN": 0.62, "PBEsol": 0.59, "RPBE": 0.53}, "top_over_the_element_eV": {"r²SCAN": 2.98, "PBEsol": 2.97, "RPBE": 2.95}, "end_over_start_eV": {"r²SCAN": 0.35, "PBEsol": 0.27, "RPBE": 0.35}, "log10_of_the_hop's_rate_per_s": {"100 °C": {"r²SCAN": 4.6, "PBEsol": 5.0, "RPBE": 5.7, "spread": 1.1}, "400 °C": {"r²SCAN": 8.5, "PBEsol": 8.8, "RPBE": 9.2, "spread": 0.7}}, "in_r²SCAN": {"start's_distance_from_the_void_Å": 3.2, "at_the_start": {"neighbours": {"Ir": {"count": 5, "shortest_Å": 2.64, "mean_Å": 2.85}, "Ta": {"count": 9, "shortest_Å": 2.72, "mean_Å": 3.21}}, "charge_e": 0.73, "volume_Å³": 6.8, "moment_μB": 0.0, "atoms_near": "Ir 0.20 2.44 0.99; Ir -1.31 -1.66 1.69; Ta 1.74 -1.62 -1.32; Ir -1.28 0.85 -2.31; Ta 2.56 1.21 0.16; Ta -2.31 0.83 1.45; Ta -2.28 -1.33 -1.28; Ir 1.49 0.18 2.64; Ir -0.37 -2.99 -0.63; Ta 1.32 -2.67 1.43; Ta 1.43 0.73 -2.90; Ta -1.93 2.88 -0.75"}, "host_atoms_displaced_over_1_Å_at_the_start": {"Ta": 1}, "rise_in_the_cell's_pressure_on_insertion_GPa": 2.56, "estimated_change_at_a_relaxed_volume_eV": {"solution_energy": -0.13, "barrier": -0.04}, "at_the_top": {"neighbours": {"Ir": {"count": 4, "shortest_Å": 2.57, "mean_Å": 2.65}, "Ta": {"count": 8, "shortest_Å": 2.75, "mean_Å": 3.27}}, "charge_e": 0.73, "volume_Å³": 6.9, "moment_μB": 0.0, "atoms_near": "Ir 1.72 -0.35 1.87; Ir -1.31 -2.18 0.61; Ir 0.29 2.52 -0.67; Ta -2.72 0.39 0.09; Ir -0.43 0.37 -2.74; Ta 2.55 0.94 -0.95; Ta 1.44 -1.71 -2.15; Ta -1.01 -0.42 3.10; Ta -1.98 -1.56 -2.26; Ta 1.35 -3.09 0.43; Ir -1.88 2.86 0.88"}, "moving_most_across_the_top": "the guest", "at_the_end": {"neighbours": {"Ir": {"count": 6, "shortest_Å": 2.52, "mean_Å": 2.88}, "Ta": {"count": 8, "shortest_Å": 2.73, "mean_Å": 3.21}}, "charge_e": 0.74, "volume_Å³": 6.8, "moment_μB": 0.0}, "jump_Å": 2.3, "neighbours_left_behind": 6, "other_atoms_that_moved_over_1_Å": ["Ta 1.5", "Ir 1.5", "Ir 1.4", "Ir 1.1"], "band": [[0.0, 0.0], [0.3, 0.24], [0.7, 0.42], [0.9, 0.37], [1.0, 0.61], [1.2, 0.64], [1.7, 0.59], [2.1, 0.49], [2.3, 0.4]], "other_bands'_tops_eV": ["0.64", "1.16 (unfinished)", "1.16 (unfinished)", "2.89 (unfinished)"], "moved_with_spin": false, "rise_in_the_cell's_pressure_from_start_to_top_GPa": 0.37}}, {"cell": 3, "solution_energy_eV": {"r²SCAN": 2.12, "PBEsol": 1.97, "RPBE": 2.2}, "barrier_eV": {"r²SCAN": 0.86, "PBEsol": 0.61, "RPBE": 0.67}, "top_over_the_element_eV": {"r²SCAN": 2.99, "PBEsol": 2.59, "RPBE": 2.87}, "end_over_start_eV": {"r²SCAN": 0.39, "PBEsol": 0.36, "RPBE": 0.3}, "log10_of_the_hop's_rate_per_s": {"100 °C": {"r²SCAN": 1.2, "PBEsol": 4.6, "RPBE": 3.9, "spread": 3.4}, "400 °C": {"r²SCAN": 6.7, "PBEsol": 8.5, "RPBE": 8.1, "spread": 1.8}}, "in_r²SCAN": {"start's_distance_from_the_void_Å": 0.9, "at_the_start": {"neighbours": {"Ir": {"count": 7, "shortest_Å": 2.65, "mean_Å": 2.94}, "Ta": {"count": 6, "shortest_Å": 2.74, "mean_Å": 3.1}}, "charge_e": 0.74, "volume_Å³": 6.7, "moment_μB": 0.0, "atoms_near": "Ir -2.24 0.86 1.13; Ir -1.77 -1.83 -0.75; Ir 1.43 -0.55 -2.22; Ta 2.20 -0.24 1.62; Ta 0.16 2.74 -0.36; Ir 0.28 -2.33 1.63; Ir 2.63 1.29 -0.53; Ta 0.76 -2.80 -1.00; Ta -2.37 1.31 -1.45; Ta -0.46 0.03 3.22; Ir 1.66 2.26 1.82; Ir -0.25 1.86 -2.89"}, "host_atoms_displaced_over_1_Å_at_the_start": {"Ir": 1, "Ta": 2}, "rise_in_the_cell's_pressure_on_insertion_GPa": 1.44, "estimated_change_at_a_relaxed_volume_eV": {"solution_energy": -0.04, "barrier": -0.01}, "at_the_top": {"neighbours": {"Ir": {"count": 6, "shortest_Å": 2.59, "mean_Å": 2.98}, "Ta": {"count": 9, "shortest_Å": 2.85, "mean_Å": 3.32}}, "charge_e": 0.76, "volume_Å³": 7.2, "moment_μB": 0.0, "atoms_near": "Ir -2.53 -0.22 -0.51; Ta 1.40 -0.46 2.44; Ir 1.05 -2.70 0.00; Ir -0.08 2.83 0.71; Ta 1.07 2.18 -1.66; Ta 2.84 -0.69 -0.41; Ir 1.43 -0.24 -2.77; Ir -0.94 -2.08 -2.15; Ta -1.37 0.45 -2.83; Ir 2.63 1.72 0.60; Ta -2.47 -0.71 1.94; Ta -2.65 2.18 0.90"}, "moving_most_across_the_top": "Ir, 5.2 Å from the guest", "at_the_end": {"neighbours": {"Ir": {"count": 6, "shortest_Å": 2.62, "mean_Å": 3.03}, "Ta": {"count": 7, "shortest_Å": 2.84, "mean_Å": 3.2}}, "charge_e": 0.76, "volume_Å³": 7.4, "moment_μB": 0.0}, "jump_Å": 2.11, "neighbours_left_behind": 5, "other_atoms_that_moved_over_1_Å": ["Ir 1.9", "Ta 1.7", "Ta 1.2", "Ir 1.1"], "band": [[0.0, 0.0], [0.4, 0.04], [0.9, 0.12], [1.4, 0.33], [1.8, 0.35], [1.7, 0.41], [1.7, 0.44], [1.9], [2.2, 0.5], [2.1, 0.53], [2.1, 0.12]], "other_bands'_tops_eV": ["1.19", "2.40 (unfinished)"], "moved_with_spin": false, "rise_in_the_cell's_pressure_from_start_to_top_GPa": 0.17}}], "run_times": ["a search for paths on the learned potential PET-MAD-S 1.6 (101 atoms): 3,714 s on 16 vCPUs (Intel Xeon).", "r²SCAN relaxations and elastic bands in our DFT code, for a guest in a void, 15 runs (101 atoms): 56 to 140 s each on one H100.", "searches for saddles and their ends with a learned potential, and not DFT, 7 runs (101 atoms): 36 to 72 s each on one shared H100.", "searches for lower electronic states, and single points in r²SCAN, PBEsol and RPBE, in our DFT code, 7 runs (100 to 101 atoms): 60 to 196 s each on one H100.", "a search for paths on the learned potential PET-MAD-S 1.6, 2 runs (101 atoms): 1,122 to 2,364 s each on 4 vCPUs (Intel Xeon).", "r²SCAN relaxation of an element's crystal in our DFT code (1 atoms): 13 s on 8 vCPUs (AMD EPYC 9755).", "PBEsol relaxation of an element's crystal in our DFT code (1 atoms): 9 s on 8 vCPUs (AMD EPYC 9755).", "RPBE relaxation of an element's crystal in our DFT code (1 atoms): 13 s on 8 vCPUs (AMD EPYC 9755).", "searches for lower electronic states, and single points in r²SCAN, PBEsol and RPBE, in our DFT code, 2 runs (100 atoms): 58 to 59 s each on one H200."]}